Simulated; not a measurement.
{"formula": "Ca2PtAlO6", "space_group": "P2_1/c", "property": "plasma frequency and Fermi velocity", "method": {"name": "r²SCAN", "program": "The DFT code and BoltzTraP2 26.3.1", "known_error": "In our tests on 28 metals, its plasma frequencies missed the measured ones by 13% in the median and were mostly too high, most of all in the magnets Fe and FeSn, at 1.7 and 2.6 times the measured."}, "notes": ["BoltzTraP2 interpolated the bands from 275 irreducible k-points. The sums over the Fermi surface are at 300 K, without spin–orbit coupling. The plasma frequency is Drude's, unscreened. All electrons are taken to have one mean free path λ, which isn't calculated. Correlations that make electrons heavier are left out."], "structure": {"cell": {"a": 5.312, "b": 5.4, "c": 9.214, "beta": 125.18}, "sites": [["Ca", "4e", 0.2396, 0.0474, 0.75], ["Pt", "2a", 0, 0, 0], ["Al", "2d", 0.5, 0, 0.5], ["O", "4e", 0.1688, 0.201, 0.4588], ["O", "4e", 0.2574, 0.7126, 0.4569], ["O", "4e", 0.3373, 0.0188, 0.2561]], "relaxed_in": "r²SCAN", "starting_structure": "a calculated one from the Alexandria database"}, "values": {"plasma_frequency_eV": 1.8, "rms_fermi_velocity_1e5_m_per_s": 1.85, "resistivity_times_mean_free_path_1e-16_ohm_m2": 30.5, "lowest_plasma_frequency_eV": 1.77, "highest_plasma_frequency_eV": 1.84, "resistivity_times_mean_free_path_along_best_axis_1e-16_ohm_m2": 29.1, "resistivity_times_mean_free_path_along_worst_axis_1e-16_ohm_m2": 31.7}, "ground_state": {"method": "r²SCAN", "program": "dft", "energy_above_hull_meV_per_atom": 42, "magnetic_order": "none"}, "notes_on_the_results": {"notes": ["The plasma frequency is 1.84 eV normal to the ab plane, 1.79 along a and 1.77 along b, with a root mean square of 1.80. On their own k-mesh, these sums have 0.39 states per eV and atom at the Fermi level.", "The resistivity times λ is 29.1 × 10⁻¹⁶ Ω m² at 23° from the normal to the bc plane, 30.9 at 3° from [10−1] and 31.7 along b, with a harmonic mean of 30.5."]}, "run_times": {"this_property": ["r²SCAN single point with band energies, 3 runs (20 atoms, 216 k-points): from 16 s (bands at 104 k-points) to 26 s (bands at 320 k-points) on 16 vCPUs (AMD EPYC), summing to 68 s.", "BoltzTraP2, band interpolation and Boltzmann transport, 2 runs (20 atoms, 6 bands): 2 s (104 irreducible k-points) and 3 s (275 irreducible k-points) on 4 vCPUs (AMD EPYC).", "Together these used 18 vCPU-minutes."]}}